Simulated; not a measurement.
{"formula": "Fr2NaTiF6", "space_group": "C2/m", "property": "magnetic ordering temperature, exchange couplings and magnons", "method": {"name": "r²SCAN+U (U = 1.4 eV on Ti) fit to collinear orders' energies, with a classical Monte Carlo", "program": "The DFT code and UppASD 6.0.2", "known_error": "On oxides and fluorides with a U it was mostly too low, and came within a quarter of the measured ordering temperature for 7 of 9 in our first test but only 1 of 11 in a second, where it gave 0.1 to 2 times the measured one, and it was far too high for a ferromagnetic iodide."}, "notes": ["These values belong to the calculated collinear order, which may well not be the real one, and another order would have others.", "The couplings are from the energies of collinear orders, with the relaxed crystal held. 14 runs were made, in cells of up to 40 atoms. The k-meshes have 12 to 30 points.", "An element's sites are numbered as they come in the structure.", "The values leave out spin–orbit coupling.", "The remaining notes are on the crystal's structure and ground state.", "Nearly all the compounds of Fr from which the hull is built are copies of like elements' compounds, so a missing competing phase is likelier than usual.", "In our tests on five chlorides and bromides, the gap in r²SCAN with a U was up to 1.5 eV too narrow. We have tested no fluoride, whose gap may be several eV too narrow.", "r²SCAN+U can choose the wrong magnetic order, or give one to a crystal that really has none.", "A U can give moments to a compound with one d electron that really has none, as it does the metal SrVO₃, and VO₂, whose ions really pair.", "With a U, an order of the d orbitals can distort a crystal far more than it really does."], "caution": "The crystal's structure or ground state is in some doubt; see the notes after the results.", "structure": {"cell": {"a": 11.121, "b": 6.385, "c": 10.922, "beta": 109.49}, "sites": [["Fr", "4i", 0.1274, 0, 0.3817], ["Fr", "4i", 0.281, 0, 0.8464], ["Na", "4i", 0.4031, 0, 0.2065], ["Ti", "2a", 0, 0, 0], ["Ti", "2d", 0, 0.5, 0.5], ["F", "4i", 0.1873, 0, 0.1084], ["F", "4i", 0.3972, 0, 0.6203], ["F", "8j", 0.0376, 0.2259, 0.8935], ["F", "8j", 0.1104, 0.2916, 0.6183]], "relaxed_in": "r²SCAN+U (U = 1.4 eV on Ti)", "starting_structure": "a guess, made by putting other elements into another crystal's structure, with its cell estimated from like compounds, by learned potentials and a fit to DFT's volumes"}, "values": {"curie_temperature_K": null}, "ground_state": {"method": "r²SCAN+U", "program": "dft", "energy_above_hull_meV_per_atom": 0, "magnetic_order": "ferromagnetic", "kind_of_order_is_decided_in_this_method": false}, "notes_on_the_results": {"notes": ["They are fitted to E = −Σ J e·e over pairs of unit vectors, so a positive J favours parallel spins. There are 7 couplings, out to 9.0 Å, which take in those of longer bonds. Of the couplings, 2 are too small to tell from none, and taken as none. The fit has no separate term for one bond within that reach, at 9.01 Å, so its coupling is either missing or taken in by others. The fit misses the energies by 0.00 meV per spin, where those energies span 0.03 meV per spin. The spins are Ti1 1.0 and Ti2 1.0 μB, by the orders' net moments.", "No coupling reaches 0.01 meV, so its spins are as good as free, and there are no values.", "The remaining notes are on the crystal's structure and ground state.", "The crystal's structure is within 0.1 Å of space group R-3m.", "The crystal's relaxation began in space group R-3m with 20 atoms in the primitive cell, and didn't keep that symmetry.", "The magnetic order is undecided, since the lowest states are too close to rank with confidence."]}, "run_times": {"this_property": ["r²SCAN+U single point, 2 runs (20 atoms, 30 k-points, spin-polarised): 92 s to 1.8 min each on 4 vCPUs (Intel Xeon).", "r²SCAN+U single point, 12 runs (40 atoms, spin-polarised): from 32 s to 1.8 min (both of those: 12 k-points) on 16 vCPUs, summing to 14 min.", "Together these used 4.0 vCPU-hours."]}}